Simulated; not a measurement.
{"formula": "K3FeTa2O9", "space_group": "P-3m1", "property": "band gap", "method": {"name": "HSE06, without phonons or spin–orbit coupling", "program": "dft", "known_error": "In our tests HSE06 and r²SCAN disagreed on which magnets are half-metals, as on Co₂MnSi and Co₂FeSi, and we have no test of one spin's gap against measurement."}, "notes": ["HSE06 exaggerates a metal's splitting of the spins, and can make a half-metal of one that really has no such gap, or no moments.", "The calculation keeps the crystal's symmetry, so it could miss a gap that needs orbitals or charges to order, or atoms to pair.", "The remaining notes are on the crystal's structure and ground state.", "r²SCAN+U can choose the wrong magnetic order, or give one to a crystal that really has none."], "caution": "The crystal's structure or ground state is in some doubt; see the notes after the results.", "values": {"band_gap_eV": 0.0, "gap_of_one_spin_eV": 5.37, "sizes_of_the_largest_moments_within_atomic_spheres_μB": {"Fe": 4.07, "O": 0.38}}, "structure": {"cell": {"a": 5.661, "c": 6.944}, "sites": [["K", "1a", 0, 0, 0], ["K", "2d", "1/3", "2/3", 0.336], ["Fe", "1b", 0, 0, 0.5], ["Ta", "2d", "1/3", "2/3", 0.8279], ["O", "3e", 0.5, 0, 0], ["O", "6i", 0.1687, 0.8313, 0.6697]], "relaxed_in": "r²SCAN+U (U = 2.5 eV on Fe)", "starting_structure": "a calculated one from the Alexandria database"}, "ground_state": {"method": "r²SCAN+U", "program": "dft", "energy_above_hull_meV_per_atom": 127, "band_gap_eV": 0.0, "band_gap_with_spin_orbit_eV": 0.0, "magnetic_order": "ferromagnetic"}, "notes_on_the_results": {"notes": ["It is a half-metal in HSE06: the majority spin has a gap of 5.37 eV, with the Fermi level about 0.5 eV above the gap's lower edge.", "In r²SCAN+U it is a half-metal too.", "The remaining notes are on the crystal's structure and ground state.", "The Fe ions lie on a symmetry axis and, by a rough count from the net moment, may have their d level partly filled. Uniform strains that split it led to no clearly lower state, but no run started from a Jahn–Teller distortion that alternates from ion to ion. So r²SCAN+U could have missed a gap that needs such a distortion, or an order of the orbitals or charges.", "The ground state's Fermi level lies about 0.5 eV below a gap of about 2.1 eV, with 2 holes between them for every 15 atoms.", "The crystal comes out as a metal with its U, which suits insulators: a U favours moments, and an order of charges or orbitals that would open a gap can be missed."]}, "run_times": {"this_property": ["HSE06 single point with band energies, 2 runs (15 atoms, 100 k-points, bands at 8 k-points, spin-polarised): 1.9 to 5.5 min each on 16 vCPUs (Intel Xeon).", "PBEsol+U single point, 2 runs (15 atoms, 18 k-points, spin-polarised): 6 to 7 s each on 4 vCPUs (Intel Xeon).", "PBEsol+U search for the lowest filling of the orbitals (15 atoms, 18 k-points, spin-polarised, light settings): 20 s on 4 vCPUs (Intel Xeon).", "Together these used 2.0 vCPU-hours."]}}